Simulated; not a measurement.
{"formula": "Cu5In", "space_group": "P4/mmm", "property": "optical response and colour of a metal", "method": {"name": "r²SCAN", "program": "dft", "known_error": "In our tests on 21 metals, its reflectance near 633 nm missed the measured one by 4 percentage points in the median, but by 19 to 28 in copper, TiN and AuAl₂, and in an earlier test by 38 in VN."}, "notes": ["The spectrum is that of independent particles, without local fields or spin–orbit coupling. The free electrons' damping isn't calculated, but taken as 0.1 eV. The transitions between bands are smeared by 0.1 eV, and their lifetimes, which would smooth peaks and dips, are left out.", "A reflectance is a flat surface's at normal incidence, and the colour is that of its mirror reflection in daylight. They and ε are means over polarisations. The film is free-standing and has that mean ε, and the sunlight is AM1.5G. The sphere is far smaller than the wavelength, and a value for a range is a mean over photon energy.", "r²SCAN puts the filled d bands of Cu too high, so any transitions from them begin too low, in a true metal by some tenths of an eV.", "The lowest plasmon is taken as the first energy at which ε₁ rises through zero with an ε₂ under 2, or under 5 if that zero is sharp. The strongest peak of energy loss can lie far higher. Over 8 eV ε₁ often grazes zero, so the plasmon can be many eV wide, and another zero could have counted. Its energy hasn't been tested against measurement."], "caution": "The crystal's structure or ground state is in some doubt; see the notes after the results.", "structure": {"cell": {"a": 3.016, "c": 8.664}, "sites": [["Cu", "1a", 0, 0, 0], ["Cu", "2g", 0, 0, 0.2976], ["Cu", "2h", 0.5, 0.5, 0.1499], ["In", "1d", 0.5, 0.5, 0.5]], "relaxed_in": "r²SCAN", "starting_structure": "a calculated one from the Alexandria database"}, "values": {"unscreened_plasma_energy_of_free_electrons_eV": 8.25, "least_unscreened_plasma_energy_over_polarisations_eV": 8.07, "polarisation_of_plasmon_and_onset": "none, as they are those of the mean ε", "lowest_plasmon_eV": 12.22, "interband_onset_eV": null, "reflectance_percent": {"450 nm": 51, "550 nm": 67, "633 nm": 75, "650 nm": 77}, "permittivity_at_633_nm": {"ε1": -12, "ε2": 8.0}, "interband_ε2": {"0.5 eV": 82, "0.75 eV": 21, "1 eV": 14, "1.25 eV": 8.4, "1.5 eV": 5.7, "2 eV": 7.4, "3 eV": 9.4, "5 eV": 7.3}, "plasmonic_quality_−ε1/ε2_at_633_nm": 1.5, "colour_CIELAB": {"L*": 85, "a*": 1, "b*": 14, "C*": 14}, "sunlight_absorbed_by_an_opaque_piece_percent": 21, "daylight_through_a_10_nm_film_percent": 40, "width_of_hyperbolic_range_eV": 0.0, "absorption_of_a_small_sphere_in_water_um2_per_um3": {"400 to 700 nm": 25, "700 to 1350 nm": 1.7}, "mean_interband_ε2_from_800_to_2500_nm": 19}, "ground_state": {"method": "r²SCAN", "program": "dft", "energy_above_hull_meV_per_atom": 69, "magnetic_order": "none"}, "notes_on_the_results": {"notes": ["The free electrons' plasma energy is 8.25 eV (8.3 across c and 8.1 along c). With the transitions between bands, the lowest plasmon lies at 12.22 eV, where the mean ε₁ rises through zero and ε₂, with the free electrons' part, is 1.3.", "Up to 8 eV, the mean ε₂ of the transitions between bands has a local peak of 9.6 at 2.9 eV. It is already over 1 at 0.3 eV, the lowest energy that is looked at, so no onset is given. A clear window, in which it stays under 1 just above the plasmon, is looked for only where the plasmon lies under 5 eV.", "At 633 nm, by axis, ε is −11 + 9.0i across c and −15 + 5.9i along c. Depending on the polarisation, it reflects 71% across c and 84% along c, a contrast of 13 points.", "The absorption of a small sphere of it in water has no strong, clear peak between 0.5 and 5 eV, but rises to 70 μm² per μm³ by 5 eV. The sphere's plasmon needs ε₁ near −3.5 and a small ε₂.", "The remaining notes are on the crystal's structure and ground state.", "Another structure of this formula, one from Alexandria in space group P-62m, lies 34 meV per atom below the crystal."]}, "run_times": {"this_property": ["r²SCAN single point with independent-particle optics (6 atoms, 726 k-points, 363-point k-mesh for the optics, 82 bands, k·p interpolation between the k-points): 65 s on 4 vCPUs (Intel Xeon)."]}}